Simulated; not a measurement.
{"formula": "KNa2CrH6", "space_group": "P2_1/c", "property": "relaxed structure and formation energy", "method": {"name": "r²SCAN", "program": "dft", "known_error": "On compounds other than oxides and halides in our tests, it missed measured formation enthalpies by 0.06 eV per atom and volumes by 1.6% on average. Its competing phases and elements may have used any of our builds. Put on one zero, their energies agreed within 0.13 meV per atom in nine of ten, but about one magnetic run in fifty ended in another state."}, "notes": ["The hull is built from a list of measured and predicted phases of these elements, in the same method. Most of those were relaxed by a learned potential and then loosely by DFT, which in a few left the potential's cell as it was.", "In our tests the cohesive energies of 22 transition metals missed by 0.4 eV per atom on average, and a compound carries its elements' errors in proportion.", "The formation energy leaves out zero-point energy, which matters with so much hydrogen.", "A label such as H1 counts that element's sites, in the structure's order.", "The formation energy is relative to bcc K, bcc Na, antiferromagnetic bcc Cr and H₂ molecules.", "Our list of phases has no other structure of this formula, so none was compared.", "r²SCAN can choose the wrong magnetic order, or give one to a crystal that really has none."], "caution": "Some of these results are doubtful; see the notes after them.", "structure": {"cell": {"a": 5.475, "b": 5.891, "c": 9.642, "beta": 124.41}, "sites": [["K", "2a", 0, 0, 0], ["Na", "4e", 0.2192, 0.0089, 0.7206], ["Cr", "2d", 0.5, 0, 0.5], ["H", "4e", 0.2219, 0.1428, 0.4933], ["H", "4e", 0.232, 0.6929, 0.8585], ["H", "4e", 0.4561, 0.1589, 0.335]], "relaxed_in": "r²SCAN", "before_relaxation": {"source": "a calculated one from the Alexandria database", "space_group": "P2_1/c", "cell": {"a": 5.487, "b": 5.872, "c": 9.577, "beta": 124.56}, "sites": [["K", "2a", 0, 0, 0], ["Na", "4e", 0.2223, 0.0167, 0.7244], ["Cr", "2d", 0.5, 0, 0.5], ["H", "4e", 0.2166, 0.1448, 0.4863], ["H", "4e", 0.2399, 0.7057, 0.8691], ["H", "4e", 0.4456, 0.1422, 0.3253]]}}, "values": {"formation_energy_eV_per_atom": -0.253, "energy_above_hull_meV_per_atom": 36, "cohesive_energy_eV_per_atom": 2.3, "band_gap_eV": 2.76, "gap_is_direct": false, "least_direct_gap_eV": 3.26, "density_g_per_cm3": 1.85, "volume_Å3_per_atom": 12.83, "magnetic_order": "ferromagnetic", "kind_of_order_is_decided_in_this_method": true, "net_moment_μB_per_formula_unit": 3.0, "dimensions_of_bonding": 3, "is_polar": false, "nearest_neighbours_Å": {"Cr–H": 1.71, "Na–H": 2.26, "K–H": 2.45}, "neighbours": {"K": "10 H (2 at 2.45 and 8 at 2.90 to 3.18 Å)", "Na": "6 H at 2.26 to 2.39 Å", "Cr": "6 H (2 at 1.71 and 4 at 1.74 Å) [CrH₆ octahedron]", "H1": "1 Cr at 1.71 Å, 2 Na at 2.29 and 2.34 Å and 1 K at 2.45 Å", "H2": "1 Cr at 1.74 Å, 2 Na at 2.27 and 2.39 Å and 2 K at 2.95 and 3.14 Å", "H3": "1 Cr at 1.74 Å, 2 Na at 2.26 and 2.34 Å and 2 K at 2.90 and 3.18 Å"}, "shortest_distances_of_other_pairs_Å": {"Na–Cr": 3.25, "K–Na": 3.38, "Na–Na": 3.51, "K–Cr": 3.98}, "lowest_mixture_of_other_formulas": [{"formula": "Na3CrH6", "space_group": "Pnma", "share_of_atoms": 0.5, "formation_energy_eV_per_atom": -0.263, "structure_is_by_analogy": true}, {"formula": "K2NaCrH6", "space_group": "Fm-3m", "share_of_atoms": 0.5, "formation_energy_eV_per_atom": -0.314, "structure_is_from": "Alexandria"}], "energy_above_that_mixture_meV_per_atom": 36}, "notes_on_the_results": {"notes": ["DFT reaches this structure both by itself and after a learned potential has taken the relaxation's first steps. No distortion of lower symmetry was looked for, except any that an order of spins or orbitals brings, so the crystal may be unstable against one.", "Through its 6 H, Na shares edges with 1 Na and 2 Cr, and corners with 4 Na (Na–H–Na 120 to 124°) and 2 Cr. Through its 6 H, Cr shares edges with 4 Na, and corners with 4 Na. That count leaves out K.", "The band gap runs from the top of the valence bands at the zone-boundary point k = (0.5, 0.5, 0) in the majority spin to the bottom of the conduction bands at Γ in the other. The least direct gap within one spin lies at Γ. Here k is in the reciprocal axes of the conventional cell.", "Without a U, the gap in r²SCAN of a compound with moments on an open d shell can be several times too narrow."]}, "run_times": {"relaxation_and_ground_state": ["The learned potential PET-OMat, first guess at the structure, which DFT may not use (20 atoms): 8 s on 4 vCPUs (Intel Xeon).", "r²SCAN single point, 8 runs (20 atoms): from 9 s (36 k-points, spin-polarised, light settings) to 16 s (48 k-points, spin-polarised, light settings) on 4 vCPUs (Intel Xeon), summing to 1.8 min.", "r²SCAN single point, 8 runs (spin-polarised, light settings): from 8 s (20 atoms, 36 k-points) to 14 s (80 atoms, 10 k-points) on 16 vCPUs (Intel Xeon), summing to 89 s.", "r²SCAN relaxation, 9 runs (spin-polarised): from 6 s (20 atoms, 36 k-points, 5 steps) to 2.6 min (80 atoms, 48 k-points, 3 steps) on 16 vCPUs, summing to 5.5 min.", "r²SCAN single point with band energies, 2 runs (20 atoms, 192 k-points, spin-polarised): 14 s (bands at 15 k-points) and 22 s (bands at 97 k-points) on 16 vCPUs (Intel Xeon).", "Together these used 2.2 vCPU-hours."]}}